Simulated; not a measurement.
{"material": "amorphous MgAl₂O₄", "defect": "Cl in place of O", "method": "These results are calculated by density functional theory, in the hybrid HSE06 unless a key names another functional. The film is modelled by 6 periodic cells, with no surface, which were chosen from 8 for a low energy and a wide gap. First the learned potential PET-MAD-S 1.6 quenched them from the melt at about 60 K/ps, with springs to keep hot anions from pairing. r²SCAN then aged each by keeping whichever of over 100 local disturbances lowered it, and r²SCAN+rVV10 relaxed it to zero stress. Plain r²SCAN then relaxed its atoms once more. Each site is a random O atom of a cell. The film only relaxes about the defect, and isn't melted or annealed with it, so an impurity that was there during growth may be bonded otherwise. Our plane-wave PAW DFT code relaxed each charge at fixed volume and spin, first in r²SCAN (500 eV) from distorted starts and from the neighbouring charges' structures, and then in HSE06 (450 eV) from the best of those, at the k-point (¼, ¼, ¼), with Γ too for the band edges. Spin–orbit coupling and zero-point motion are left out. Charged cells have Kumagai and Oba's correction, and vertical levels that of Gake et al., both in our own code, with the film's dielectric constants from perturbation theory in r²SCAN, at Γ in one to three of its cells.", "known_error": "In our tests, mostly on vacancies, H and main-group guests in oxides and nitrides, a site's thermodynamic level in HSE06 moved by 0.05 eV in VASP at the same structures (root mean square), by 0.2 in a cell four times as large, and by 0.2 with 60% more starts, which moved a mean of six sites by 0.1. Most hardly moved, and a few by 1 eV or more. Those starts moved HSE06's vertical levels by 0.4 eV, and formation energies in both HSE06 and r²SCAN by 0.2, apart from two sites in Si₃N₄. Where we compared them, HSE06's gaps of such cells lay from about 1.5 eV under measured ones (SiO₂ and AlN) to about 1 over (Nb₂O₅), so whether a level near an edge is in a real film's gap isn't settled.", "check_against_measurements": "In HSE06, eleven vertical levels in amorphous oxides were 0.9 eV from measured absorption, photoemission and detrapping energies (root mean square), which misses our bar of 0.6, though an absorption also has the attraction that these leave out. The error in a change was 1.2 eV, against 2.1 for predicting none. HSE06's thermodynamic levels in two silicate glasses failed against redox potentials in melts: under 80% of pairs were in order, and changes were worse than predicting none. A melt compensates each charge and these cells don't, and the errors follow the defect's charge, by about 1 eV for each unit.", "definitions": "A level is the Fermi level at which two relaxed charges are equal in energy, whatever barrier lies between them. A vertical level keeps the atoms of its first charge, and has no attraction between electron and hole. Each method's edges are its own highest filled and lowest empty levels of the same cell with nothing added. They can be tail states, and they and the film's own traps can lie on the miscoordinated atoms that a fast quench leaves. U is the level at which a charge gains an electron less that at which it loses one. It is given only at sites where every carrier is on or beside the defect, so its mean needn't be the difference of the mean levels. A carrier counts as spread if under about half of it lies in a sphere of 15 atoms' volume. So small a cell can't hold a shallow, hydrogen-like state. A state with no unpaired electron is spin-restricted. Each method has its own state of each charge, which is the lowest that it found, except that one with a spread carrier has to be 0.7 eV lower to count, and one with a carrier trapped elsewhere 0.5 eV. Charges that weren't tried can be lower, as the film itself can trap further carriers. A bond is any contact within 0.45 Å of the covalent radii's sum that no third atom bridges at over 80°. Formation energies have the Fermi level at the method's own valence edge, and exchange atoms with Cl₂ molecules and O₂ molecules. They leave out what the glass itself gained, where undoing the defect shows a gain. An atom's spin or share is that in its Voronoi cell.", "charges_tried": ["+1", "0", "−1"], "site": "3 of 6", "place_angstrom": [4.93, 7.65, 6.36], "bonds_of_the_O_that_was_there_in_r2scan": "Al at 1.75, Al at 1.77, Mg at 2.07, Mg at 2.08 Å", "the_host_cells_atoms_by_number_of_bonds_in_r2scan": {"Al": {"4": 21, "5": 7, "6": 2}, "Mg": {"4": 1, "5": 12, "6": 2}, "O": {"2": 1, "3": 33, "4": 24, "5": 2}}, "structure_before_relaxing_made_from_the_r2scan_host": {"lattice_angstrom": [[10.257, -0.256, -0.118], [-0.259, 10.876, 0.151], [-0.118, 0.155, 10.275]], "positions_angstrom": {"Al1": [0.08, 9.85, 8.34], "Al2": [6.68, 8.64, 2.42], "Al3": [3.93, 1.21, 4.32], "Al4": [9.48, 2.02, 6.4], "Al5": [6.28, 7.71, 5.24], "Al6": [9.36, 8.42, 5.81], "Al7": [4.27, 3.64, 5.58], "Al8": [3.64, 8.59, 7.14], "Al9": [1.14, 7.04, 7.9], "Al10": [1.78, 1.08, 2.44], "Al11": [5.8, 4.53, 0.41], "Al12": [5.27, 0.43, 6.73], "Al13": [1.16, 3.9, 8.46], "Al14": [3.77, 10.62, 1.13], "Al15": [3.07, 3.81, 2.87], "Al16": [6.64, 5.72, 3.09], "Al17": [9.56, 0.28, 4.12], "Al18": [2.87, 5.58, 10.23], "Al19": [6.79, 10.56, 4.98], "Al20": [8.69, 4.76, 9.25], "Al21": [5.14, 2.03, 1.68], "Al22": [5.71, 8.4, 9.66], "Al23": [9.44, 7.4, 2.66], "Al24": [7.99, 2.78, 1.18], "Al25": [7.28, 2.84, 4.12], "Al26": [9.57, 4.56, 3.01], "Al27": [2.18, 1.19, 9.65], "Al28": [8.18, 6.97, 7.84], "Al29": [7.14, -0.04, 0.46], "Al30": [7.73, 10.25, 8.13], "Mg31": [1.93, 0.37, 6.34], "Mg32": [3.72, 7.47, 2.18], "Mg33": [9.62, 1.3, 9.29], "Mg34": [0.47, 7.15, 0.47], "Mg35": [3.81, 6.49, 5.07], "Mg36": [9.17, 4.87, 5.99], "Mg37": [2.66, 8.81, 10.04], "Mg38": [5.04, 6.29, 7.92], "Mg39": [1.63, 9.12, 3.28], "Mg40": [6.68, 3.42, 6.85], "Mg41": [9.62, 10.1, 1.17], "Mg42": [0.87, 3.24, 1.13], "Mg43": [4.36, 3.18, 8.61], "Mg44": [1.13, 6.76, 5.01], "Mg45": [1.37, 3.26, 5.03], "O46": [3.25, 1.27, 1.29], "O47": [4.48, 5.37, 9.58], "O48": [2.63, 7.43, 3.85], "O49": [1.04, 8.44, 9.01], "O50": [4.62, 4.54, 7.04], "O51": [3.19, 4.61, 4.5], "O52": [8.31, 3.09, 5.68], "O53": [8.67, 1.04, 7.57], "O54": [1.17, 0.63, 8.26], "O55": [7.57, 4.23, 0.18], "O56": [0.3, 1.49, 5.36], "O57": [2.46, 2.87, 9.02], "O58": [6.73, 2.59, 2.36], "O59": [9.47, 3.14, 2.0], "O60": [7.78, 7.21, 5.97], "O61": [6.44, 10.02, 9.43], "O62": [7.67, 7.18, 2.67], "O63": [0.44, 3.57, 6.93], "O64": [4.27, 2.52, 3.14], "O65": [5.5, 8.2, 1.16], "O66": [8.5, 9.8, 5.03], "O67": [2.54, 6.92, 0.66], "O68": [5.88, 3.38, 5.03], "O69": [8.71, 8.76, 7.62], "O70": [2.98, 9.26, 1.77], "O71": [1.73, 5.55, 8.79], "O72": [5.24, 2.89, 0.17], "O73": [3.17, 2.18, 5.63], "O74": [6.64, 7.19, 8.77], "O75": [5.64, 0.32, 1.32], "O76": [7.9, 4.92, 7.66], "O77": [9.32, 6.39, 9.23], "O78": [0.14, 8.65, 1.71], "O79": [5.43, 0.59, 4.91], "O80": [5.48, 1.95, 7.55], "O81": [5.45, 5.27, 1.91], "O82": [2.43, 11.02, 3.89], "O83": [-0.14, 8.08, 4.34], "O84": [3.36, -0.14, 9.6], "O85": [0.92, 1.26, 0.61], "O86": [2.45, 7.29, 6.71], "O87": [10.0, 3.5, 9.45], "O88": [0.29, 0.18, 2.87], "O89": [7.74, 9.83, 1.75], "O90": [5.58, 6.46, 4.23], "O91": [3.52, 10.31, 6.87], "O92": [0.55, 9.61, 6.58], "O93": [10.09, 6.56, 6.64], "O94": [2.58, 4.32, 1.26], "O95": [8.13, 1.36, 0.19], "O96": [7.96, 1.1, 4.1], "O97": [-0.27, 6.12, 2.09], "O98": [4.14, 8.21, 8.82], "O99": [6.49, 10.28, 6.78], "O100": [9.13, 10.2, 9.5], "O101": [7.89, 4.6, 3.61], "O102": [0.27, 4.95, 4.59], "O103": [1.63, 2.76, 3.06], "O104": [6.18, 9.08, 4.08], "Cl105": [4.93, 7.65, 6.36]}}, "gap_in_hse06_ev": 5.14, "gap_in_r2scan_ev": 4.09, "levels": [{"charges": "+1/0", "above_valence_edge_in_hse06_ev": 5.15, "below_conduction_edge_in_hse06_ev": -0.01, "above_valence_edge_in_r2scan_ev": 4.28, "notes_on_hse06": ["Here it lies above the conduction edge, so charge 0 is at best metastable.", "Here a carrier lies mainly on the film's atoms beyond the defect's first neighbours at charge 0, in a trap that the film has anyway or that the defect made."]}, {"charges": "0/−1", "above_valence_edge_in_hse06_ev": 4.35, "below_conduction_edge_in_hse06_ev": 0.79, "above_valence_edge_in_r2scan_ev": 3.61, "notes_on_hse06": ["Here a carrier lies mainly on the film's atoms beyond the defect's first neighbours at charge 0 and −1, in a trap that the film has anyway or that the defect made."]}, {"charges": "+1/−1", "above_valence_edge_in_hse06_ev": 4.75, "below_conduction_edge_in_hse06_ev": 0.39, "above_valence_edge_in_r2scan_ev": 3.94, "notes_on_hse06": ["Here a carrier lies mainly on the film's atoms beyond the defect's first neighbours at charge −1, in a trap that the film has anyway or that the defect made."]}], "states_in_hse06": [{"charge": "+1", "unpaired_electrons": 0, "lowest_of_the_charges_tried_at_fermi_levels": "below 4.75 eV", "formation_energy_in_hse06_ev": 0.66, "formation_energy_in_r2scan_ev": 1.56, "correction_included_in_hse06_ev": 0.34, "bonds_of_the_added_Cl": "Al at 2.24, Mg at 2.46, Al at 2.47, Mg at 2.48 Å", "unpaired_electrons_tried_in_either_method": [0], "starts": {"HSE06": 2, "r²SCAN": 8}, "largest_force_ev_per_angstrom": 0.017, "relaxed_positions_of_atoms_that_moved_over_0.15_angstrom": {"Al5": [6.95, 7.53, 4.59], "Al6": [9.54, 8.38, 5.84], "Al7": [4.25, 3.51, 5.7], "Al8": [3.49, 8.84, 7.4], "Al11": [5.71, 4.47, 0.53], "Al12": [5.27, 0.59, 6.64], "Al16": [6.06, 4.88, 3.55], "Al23": [9.58, 7.53, 2.72], "Al26": [9.44, 4.64, 2.97], "Mg31": [1.9, 0.49, 6.42], "Mg32": [3.85, 7.35, 2.23], "Mg35": [3.91, 6.41, 5.17], "Mg37": [2.63, 8.75, 10.2], "Mg38": [4.86, 6.36, 8.07], "Mg39": [1.83, 9.04, 3.33], "Mg40": [6.67, 3.71, 6.77], "Mg44": [1.19, 6.64, 4.88], "O48": [2.76, 7.32, 3.9], "O50": [4.62, 4.73, 6.95], "O60": [8.03, 7.05, 5.89], "O62": [7.86, 7.46, 3.02], "O65": [5.66, 8.01, 1.16], "O68": [5.85, 3.59, 4.83], "O70": [3.19, 9.16, 1.83], "O80": [5.3, 2.27, 7.21], "O81": [5.04, 4.88, 2.11], "O83": [0.11, 8.17, 4.35], "O86": [2.72, 7.32, 6.89], "O91": [3.52, 10.51, 6.98], "O93": [10.35, 6.55, 6.54], "O99": [6.53, 10.54, 6.79], "Cl105": [5.31, 8.07, 6.35]}}, {"charge": "0", "unpaired_electrons": 1, "carriers": "some trapped elsewhere in the film", "formation_energy_in_hse06_ev": 5.8, "formation_energy_in_r2scan_ev": 5.83, "bonds_of_the_added_Cl": "Al at 2.25, Al at 2.48, Mg at 2.48, Mg at 2.50 Å", "atoms_with_most_spin": [{"atom": "Al7", "spin": 0.18, "from_the_added_atom_angstrom": 4.8, "bonds": "O at 1.83, O at 1.85, O at 1.88, O at 1.93, O at 2.11 Å"}, {"atom": "Al13", "spin": 0.14, "from_the_added_atom_angstrom": 6.3, "bonds": "O at 1.74, O at 1.77, O at 1.80, O at 1.87 Å"}], "other_minima": [{"uncorrected_energy_over_this_in_hse06_ev": 0.16, "unpaired_electrons": 1, "carriers": "some spread over the cell"}, {"uncorrected_energy_over_this_in_hse06_ev": 0.37, "unpaired_electrons": 1}], "unpaired_electrons_tried_in_either_method": [1], "starts": {"HSE06": 4, "r²SCAN": 15}, "largest_force_ev_per_angstrom": 0.014, "relaxed_positions_of_atoms_that_moved_over_0.15_angstrom": {"Al2": [6.82, 8.7, 2.33], "Al5": [6.97, 7.55, 4.59], "Al6": [9.56, 8.37, 5.85], "Al7": [4.15, 3.57, 5.79], "Al8": [3.52, 8.91, 7.46], "Al9": [1.3, 7.05, 7.91], "Al12": [5.25, 0.68, 6.62], "Al16": [6.04, 4.9, 3.51], "Al23": [9.63, 7.53, 2.73], "Al26": [9.43, 4.63, 2.96], "Mg31": [1.89, 0.52, 6.45], "Mg32": [3.93, 7.28, 2.29], "Mg35": [3.97, 6.36, 5.23], "Mg37": [2.64, 8.71, 10.25], "Mg38": [4.82, 6.43, 8.05], "Mg39": [1.91, 9.01, 3.36], "Mg40": [6.6, 3.9, 6.68], "Mg43": [4.23, 3.3, 8.65], "Mg44": [1.23, 6.59, 4.89], "O48": [2.81, 7.3, 3.96], "O50": [4.83, 4.99, 6.73], "O52": [8.16, 3.13, 5.68], "O60": [8.05, 7.05, 5.88], "O62": [7.91, 7.5, 3.03], "O63": [0.28, 3.63, 6.93], "O65": [5.71, 8.01, 1.16], "O67": [2.56, 6.84, 0.8], "O68": [5.78, 3.6, 4.76], "O70": [3.26, 9.1, 1.87], "O73": [3.09, 2.07, 5.53], "O78": [0.31, 8.7, 1.68], "O80": [5.23, 2.39, 7.16], "O81": [5.12, 4.98, 2.02], "O82": [2.43, 10.93, 3.77], "O83": [0.16, 8.16, 4.36], "O84": [3.24, -0.27, 9.68], "O86": [2.77, 7.37, 6.98], "O89": [7.8, 9.9, 1.63], "O91": [3.53, 10.58, 7.03], "O93": [10.38, 6.56, 6.55], "O98": [4.17, 8.29, 8.99], "O99": [6.51, 10.62, 6.8], "O101": [7.76, 4.52, 3.52], "O104": [6.25, 9.13, 3.94], "Cl105": [5.31, 8.16, 6.34]}}, {"charge": "−1", "unpaired_electrons": 0, "carriers": "some trapped elsewhere in the film", "lowest_of_the_charges_tried_at_fermi_levels": "above 4.75 eV", "formation_energy_in_hse06_ev": 10.15, "formation_energy_in_r2scan_ev": 9.44, "correction_included_in_hse06_ev": 0.15, "bonds_of_the_added_Cl": "Al at 2.22, Mg at 2.46, Mg at 2.51, Al at 2.53 Å", "shortest_new_or_shortened_unbridged_contacts_between_the_films_cations": ["Al7–Al13 at 2.85 Å"], "trapped_pairs": [{"what": "a pair of electrons", "mainly_on": [{"atom": "Al13", "share": 0.33, "from_the_added_atom_angstrom": 5.6, "bonds": "O at 1.76, O at 1.79, O at 1.86, Al at 2.85 Å"}, {"atom": "Al7", "share": 0.17, "from_the_added_atom_angstrom": 4.7, "bonds": "O at 1.85, O at 1.85, O at 1.89, O at 2.15, O at 2.26, Al at 2.85 Å"}]}], "unpaired_electrons_tried_in_either_method": [0, 2], "starts": {"HSE06": 2, "r²SCAN": 29}, "largest_force_ev_per_angstrom": 0.021, "relaxed_positions_of_atoms_that_moved_over_0.15_angstrom": {"Al2": [6.8, 8.64, 2.27], "Al3": [3.89, 1.09, 4.15], "Al5": [6.93, 7.5, 4.52], "Al7": [3.97, 3.55, 5.93], "Al8": [3.39, 8.79, 7.37], "Al11": [5.68, 4.43, 0.5], "Al12": [5.21, 0.59, 6.57], "Al13": [1.85, 3.88, 7.79], "Al15": [3.27, 3.7, 2.73], "Al16": [6.06, 4.82, 3.52], "Al18": [2.77, 5.45, 10.21], "Al20": [8.59, 4.86, 9.3], "Al21": [5.47, 1.93, 1.67], "Al23": [9.64, 7.54, 2.76], "Al24": [8.24, 2.93, 1.0], "Al25": [7.45, 2.78, 4.06], "Al26": [9.5, 4.67, 3.09], "Mg31": [1.91, 0.49, 6.42], "Mg32": [3.88, 7.23, 2.24], "Mg35": [3.98, 6.23, 5.1], "Mg36": [9.34, 4.82, 6.16], "Mg37": [2.68, 8.7, 10.19], "Mg39": [1.91, 8.98, 3.3], "Mg40": [6.6, 3.84, 6.58], "Mg43": [4.35, 3.05, 8.74], "Mg44": [1.26, 6.72, 5.09], "Mg45": [1.44, 3.27, 4.85], "O46": [3.06, 1.09, 1.2], "O47": [4.44, 5.23, 9.57], "O48": [2.78, 7.26, 3.92], "O50": [4.9, 4.98, 6.62], "O51": [3.29, 4.43, 4.4], "O55": [7.42, 4.45, 0.26], "O58": [6.94, 2.65, 2.28], "O59": [9.49, 3.17, 2.23], "O60": [7.95, 7.16, 5.86], "O62": [7.91, 7.47, 2.99], "O63": [0.2, 3.6, 7.24], "O64": [4.35, 2.28, 2.94], "O65": [5.7, 7.94, 1.09], "O68": [5.87, 3.5, 4.71], "O70": [3.28, 9.06, 1.81], "O72": [5.31, 2.75, 0.16], "O73": [3.12, 1.96, 5.47], "O78": [0.31, 8.72, 1.72], "O79": [5.38, 0.5, 4.79], "O80": [5.23, 2.31, 7.15], "O81": [4.99, 4.79, 2.09], "O82": [2.41, 10.87, 3.73], "O83": [0.14, 8.17, 4.4], "O86": [2.49, 7.36, 6.85], "O87": [9.5, 3.5, 9.92], "O89": [7.8, 9.82, 1.58], "O90": [5.63, 6.42, 4.02], "O91": [3.49, 10.48, 6.99], "O99": [6.49, 10.54, 6.78], "O104": [6.26, 9.1, 3.9], "Cl105": [5.16, 8.08, 6.22]}}]}